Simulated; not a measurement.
{"formula": "Cs4Tl2O", "space_group": "R-3m", "property": "electric field gradients and quadrupole couplings", "method": {"name": "r²SCAN", "program": "dft", "known_error": "In our tests on 74 crystals, none a known magnet or with a U, 83 quadrupole couplings lay typically 10% from the measured ones, but small ones can be far off, and in four salts with nearly degenerate d orbitals Fe's Mössbauer splittings were mostly 1.6 to 3 times too large."}, "notes": ["The gradients are for atoms at rest. Vzz is the tensor's principal value of largest size. A coupling is the size of eQVzz/h, for the isotope's tabulated quadrupole moment Q (Stone, IAEA, INDC(NDS)-0833, 2021). A site's number counts its element's sites in the structure's order.", "Spin–orbit coupling is left out, which can move the gradients at and beside Tl. In our tests it moved some heavy elements' by next to nothing, and Bi's in Bi₂Se₃ by over half.", "We haven't compared a gradient at Tl with measurement, so the known error doesn't cover it.", "The gradients are those of the magnetic state, whose order, uneven filling of the orbitals or slight distortion can give a site a gradient or an asymmetry that the structure's symmetry forbids. Where it makes a site's atoms differ, the largest is given. An NQR line leaves out the hyperfine field of that order, which would split it.", "The remaining notes are on the crystal's structure and ground state.", "The ground state's two gaps alone don't show whether spin–orbit coupling has inverted the bands."], "caution": "Some of these results are doubtful; see the notes after them.", "structure": {"cell": {"a": 12.147, "c": 20.466}, "sites": [["Cs", "18h", 0.1024, 0.8976, 0.9141], ["Cs", "18h", 0.1102, 0.8898, 0.2576], ["Tl", "18h", 0.0885, 0.9115, 0.564], ["O", "3a", 0, 0, 0], ["O", "6c", 0, 0, 0.1788]], "relaxed_in": "r²SCAN", "starting_structure": "a calculated one from the Materials Project"}, "values": {"sites": {"Cs1": {"Vzz_1e21_V_per_m2": 6.84, "asymmetry": 0.92, "isotope": "133Cs", "quadrupole_coupling_size_MHz": 0.568, "highest_NQR_line_MHz": 0.111}, "Cs2": {"Vzz_1e21_V_per_m2": 14.5, "asymmetry": 0.83, "isotope": "133Cs", "quadrupole_coupling_size_MHz": 1.21, "highest_NQR_line_MHz": 0.239}, "Tl": {"Vzz_1e21_V_per_m2": -6.41, "asymmetry": 0.37}, "O1": {"Vzz_1e21_V_per_m2": -0.81, "asymmetry": 0.0, "Vzz_axis": "along c", "isotope": "17O", "quadrupole_coupling_size_MHz": 0.498, "highest_NQR_line_MHz": 0.15}, "O2": {"Vzz_1e21_V_per_m2": -1.11, "asymmetry": 0.0, "Vzz_axis": "along c", "isotope": "17O", "quadrupole_coupling_size_MHz": 0.687, "highest_NQR_line_MHz": 0.206}}}, "ground_state": {"method": "r²SCAN", "program": "dft", "energy_above_hull_meV_per_atom": 2, "magnetic_order": "ferromagnetic", "kind_of_order_is_decided_in_this_method": false}, "notes_on_the_results": {"notes": ["By Löwdin's projections, O1's p orbital along the axis of Vzz holds 1.62 electrons, and the two across it 1.62 each on average; O2's p orbital along the axis of Vzz holds 1.64 electrons, and the two across it 1.63 each on average. These counts move charge from anions to cations, so they compare only between sites with like neighbours, and to about 0.03 electron. In our tests an imbalance of under 0.2 electron followed the gradient poorly.", "At Cs1, Cs2 and Tl, a coarser mesh of k-points may change the gradient by up to a quarter, or by 0.04 × 10²¹ V/m² where it is small.", "Where the asymmetry is near 1, Vzz's sign and axis say little.", "The remaining notes are on the crystal's structure and ground state.", "The magnetic order is undecided, since a rougher run with opposed spins, which are slight within the atomic spheres, ended near or below parallel spins and wasn't followed up. DFT often gives a metal weak moments that the real one lacks, so this one's may not be real.", "The moments vanish in a run with spin–orbit coupling, so the magnetic order that is given may exist only without it."]}, "run_times": {"this_property": ["r²SCAN single point with electric field gradients, 2 runs (21 atoms, spin-polarised): 63 s (5×5×5 k-mesh) and 2.0 min (256 k-points) on 16 vCPUs (AMD EPYC).", "r²SCAN single point (21 atoms, 5×5×5 k-mesh, spin-polarised): 87 s on 16 vCPUs (AMD EPYC).", "Together these used 72 vCPU-minutes."]}}